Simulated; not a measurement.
{"formula": "Sc4PTeSe2", "space_group": "P2/m", "property": "plasma frequency and Fermi velocity", "method": {"name": "r²SCAN", "program": "The DFT code and BoltzTraP2 26.3.1", "known_error": "In our tests on 28 metals, its plasma frequencies missed the measured ones by 13% in the median and were mostly too high, most of all in the magnets Fe and FeSn, at 1.7 and 2.6 times the measured."}, "notes": ["BoltzTraP2 interpolated the bands from 2403 irreducible k-points. The sums over the Fermi surface are at 300 K, without spin–orbit coupling. The plasma frequency is Drude's, unscreened. All electrons are taken to have one mean free path λ, which isn't calculated. Correlations that make electrons heavier are left out."], "values": {"plasma_frequency_eV": 3.41, "rms_fermi_velocity_1e5_m_per_s": 4.49, "resistivity_times_mean_free_path_1e-16_ohm_m2": 20.2, "lowest_plasma_frequency_eV": 2.54, "highest_plasma_frequency_eV": 3.81, "resistivity_times_mean_free_path_along_best_axis_1e-16_ohm_m2": 16.4, "resistivity_times_mean_free_path_along_worst_axis_1e-16_ohm_m2": 34.7}, "structure": {"cell": {"a": 6.743, "b": 3.889, "c": 6.884, "beta": 109.25}, "sites": [["Sc", "2m", 0.2536, 0, 0.7856], ["Sc", "2n", 0.2349, 0.5, 0.2189], ["P", "1a", 0, 0, 0], ["Te", "1f", 0, 0.5, 0.5], ["Se", "1e", 0.5, 0.5, 0], ["Se", "1g", 0.5, 0, 0.5]], "relaxed_in": "r²SCAN", "starting_structure": "a calculated one from the Alexandria database"}, "ground_state": {"method": "r²SCAN", "program": "dft", "energy_above_hull_meV_per_atom": 60, "magnetic_order": "none"}, "notes_on_the_results": {"notes": ["The plasma frequency is 3.81 eV along a, 3.73 along b and 2.54 normal to the ab plane, with a root mean square of 3.41. On their own k-mesh, these sums have 0.47 states per eV and atom at the Fermi level.", "The resistivity times λ is 16.4 × 10⁻¹⁶ Ω m² along a, 17.1 along b and 34.7 normal to the ab plane, with a harmonic mean of 20.2."]}, "run_times": {"this_property": ["r²SCAN single point with band energies, 7 runs (8 atoms, 250 k-points): from 8 s (bands at 126 k-points) to 35 s (bands at 2,403 k-points) on 16 vCPUs (AMD EPYC), summing to 1.9 min.", "BoltzTraP2, band interpolation and Boltzmann transport, 4 runs (8 atoms, 5 bands): from 3 s (326 irreducible k-points) to 28 s (2,403 irreducible k-points) on 4 vCPUs (AMD EPYC), summing to 42 s.", "Together these used 33 vCPU-minutes."]}}